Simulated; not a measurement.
{"step": "CoCp(CO)2* → CoCp(CO)* + CO*", "covered_by": "Si*, 22 in the cell, or 14.1 a nm²", "abbreviations": {"Cp": "cyclopentadienyl, C5H5"}, "face": "CoSi(100)", "about": "Part of a network of reactions for the thermal atomic layer deposition of CoSi on itself. The slab was cut from the crystal at rev-vdW-DF2's lattice (a = 4.419 Å), and is 7.5 Å thick, with its lowest 50% of atoms held and Co and Si outermost. In rev-vdW-DF2 it had the lowest surface energy, by only 1 to 3%, of 29 endings of 6 low-index faces that aren't polar, each in its smallest cell, at chemical potentials midway between those of the film's equilibria with its two neighbouring solids. In rev-vdW-DF2's tests of this slab with Cl, CO and an adatom, a finer k-mesh than the energies' moved an energy of adsorption by up to 0.008 eV (0.5%), a wider cell (where the site was the same) by 0.005 eV (0.3%), and more held layers by 0.01 eV (0.7%), where the percentages are of those energies' mean size. The clean slab has no moment in rev-vdW-DF2, but r²SCAN+rVV10 has a magnetic state that is 20 meV an atom lower, which isn't used.", "method": "Plane-wave PAW DFT in our DFT code. rev-vdW-DF2 made the structures and vibrations, from starts that learned potentials proposed, and r²SCAN+rVV10, optB88-vdW and RPBE are single points on those structures. optB88-vdW is close kin to rev-vdW-DF2, so their agreement shows little. RPBE has no dispersion, so it binds large fragments too weakly, to the slab and to each other. A star marks what is adsorbed. Energies are electronic, with no zero-point energy unless they say so. PET-MAD ran with D3 dispersion. The slab is Co64Si64, with its lowest 64 atoms held, in a cell of 1.56 nm² by 27.5 Å, with a dipole correction. Its k-mesh is 2×2 shifted for structures and 2×2 shifted for energies, which are extrapolated from a Gaussian smearing of 0.2 eV. Each energy had a search for lower electronic states. rev-vdW-DF2's also tested for a magnet, and the other methods have spin only where it found one. In a bond or a structure the slab's atoms are marked (s) and the layer's (l), and z is from the slab's highest atom under the layer alone. Atoms count as bonded within 1.22 times the sum of their covalent radii plus 0.1 Å, and hollows of different stacking aren't told apart. Wavenumbers are with the slab held still, so by the reduced mass the stretch of a bond to one of its atoms is too low, by up to about half where that atom is much the lighter. The layer is held still too, so the stretch of a heavy atom's bond to one of its light atoms can be several times too low. The layer serves as the surface. Its atoms stay near their places in the lowest arrangement found in which all touch the slab, and none of the slab's moves by over about 1.8 Å. Each energy is taken against that layer alone. Whatever the equation names is added to the whole layer. Whether such a layer would form, or last at a process's temperature, isn't tested here. Each reactant and product is at its lowest found, in a cell of its own with the whole layer.", "the_layer_alone_in_rev-vdW-DF2": {"copies_by_their_bonds": {"Si to 1 Co and 1 Si": 10, "Si to 2 Co and 2 Si": 4, "Si to 2 Co and 3 Si": 2, "Si to 1 Co": 2, "Si to 2 Co and 1 Si": 2, "Si to 1 Si": 2}, "contacts_of_bonding_length_between_copies": {"Si–Si": 30}}, "search": "The learned potential PET-MAD began 18 scans and 40 guesses with the bonds half made, and refined the lowest. DFT tried 1 of its lowest paths, and a lower one may exist. Moves between sites are taken to be faster than the step.", "known_errors": ["Against 15 barriers of small molecules on Ru, Rh, Ir and NiAl, derived from measurements (three are those of functionals that match molecular beams, one of them RPBE), the mean absolute error was 0.41 eV (46% of the mean size) in rev-vdW-DF2, 0.50 (55%) in r²SCAN+rVV10, 0.35 (39%) in optB88-vdW and 0.16 (18%) in RPBE. On average rev-vdW-DF2 put the 7 from the gas 0.56 eV (77%) too low, the 5 splittings on the surface 0.29 eV (31%) too low and the 3 recombinations 0.28 eV (22%) too high. In rev-vdW-DF2, 29 differences between them of over 0.2 eV (0.87 on average) were 58% off, and 86% had the right sign. So rev-vdW-DF2 missed our pass mark (0.2 eV and 25%, with differences under 50% off and 85% right in sign). RPBE met it. Trends between faces are barely tested. No measured case had a halogen, a precursor or a large ligand, or was on Mo or a silicide.", "In all 26 whole reactions that were checked against tabulated enthalpies (of metal halides, carbonyls and RuO₄), all four methods put the way from the gaseous precursor to the film too far uphill, by a mean 1.6 to 1.9 eV a molecule (47% to 57% of the mean size). Their spread doesn't show this error, and how it's shared among the steps is unknown.", "That check is of clean faces. Among spectators only two values were checked, water's binding among O on Ru and CO's barrier to burning among O on Rh (with 0.44 of a layer, against the measured 0.5), and the mean absolute error was 0.18 eV (20% of the mean size) in rev-vdW-DF2, 0.33 (37%) in r²SCAN+rVV10, 0.18 (21%) in optB88-vdW and 0.27 (30%) in RPBE. These are too few for a pass.", "A lower arrangement may exist. A fragment that is no step's reactant has seldom had such a start.", "Of 161 random states and tops on covered faces, a search twice as long from another seed found one lower by over 0.1 eV for 29 (18%), by 1.12 eV at most, and only a higher one for 25. It found one for 1 of the 2 that had none.", "In 14 random cases with no spin in the narrower cells, VASP's r²SCAN+rVV10 gave the saddles' heights over their two ends within 0.008 eV of this program's on average (1.0% of their mean size), and 0.04 eV at worst."], "outcome": "On the lowest proposed path DFT couldn't converge this step's saddle, so the barrier is only an estimate, which may be too high or too low. The top is no stationary point: DFT relaxed it with its reacting coordinates held where PET-MAD's path was highest, and with springs on any other bond within the adsorbate that was about to part. ", "top_above_the_reactants_eV": {"clean": {"rev-vdW-DF2": 0.24, "r²SCAN+rVV10": 0.32, "optB88-vdW": 0.36, "RPBE": 0.53}}, "top_above_the_free_molecule_eV": {"clean": {"rev-vdW-DF2": -1.98, "r²SCAN+rVV10": -2.18, "optB88-vdW": -1.91, "RPBE": -0.26}}, "in_rev-vdW-DF2": {"apart": {"CoCp(CO)2*": "Co to 2 Si; C to 2 Si; O to 1 Si"}, "at_the_top": {"bonds_to_the_slab_Å": {"Co1–Si(l)": [2.34, 2.36], "C14–Si(l)": [1.86, 1.93], "O15–Si(l)": [1.77]}, "own_bonds_Å": {"Co1–C2": 2.1, "Co1–C4": 2.12, "C2–C4": 1.45, "Co1–C6": 2.15, "C4–C6": 1.41, "Co1–C8": 2.12, "C6–C8": 1.44, "Co1–C10": 2.12, "C2–C10": 1.42, "C8–C10": 1.43, "Co1–C12": 1.72, "C12–O13": 1.16, "C14–O15": 1.36}, "bader_charge_e": -2.13, "bader_charges_e": {"Co1": 0.28, "C2": -0.09, "C4": -0.09, "C6": -0.09, "C8": -0.12, "C10": -0.09, "C12": 0.87, "O13": -1.13, "C14": -0.72, "O15": -1.3}, "work_function_eV": {"the_layer_alone": 4.49, "with_it": 4.21}, "wavenumbers_cm-1": "18i 51 65 82 102 124 156 165 248 313 330 345 348 355 488 513 518 566 574 590 702 807 815 818 820 842 897 902 983 1004 1039 1042 1052 1112 1244 1334 1345 1398 1427 1964 3118 3127 3138 3148 3167", "structure_Å": "Co1 0.00 0.00 3.76; C2 1.12 -0.10 5.54; H3 1.73 0.72 5.91; C4 -0.27 -0.33 5.84; H5 -0.89 0.30 6.47; C6 -0.68 -1.49 5.15; H7 -1.68 -1.91 5.14; C8 0.44 -1.97 4.39; H9 0.45 -2.86 3.76; C10 1.56 -1.12 4.66; H11 2.56 -1.24 4.26; C12 -0.17 1.71 3.85; O13 -0.23 2.85 4.04; C14 -1.86 -1.47 2.38; O15 -2.92 -1.76 3.18; Si(l) 1.12 0.16 1.68; Si(l) -1.38 0.25 1.89; Si(l) -1.23 -2.87 1.22; Si(l) -4.16 -2.27 2.03"}}, "notes": ["In RPBE the reactant lies above the free molecule at this structure, so barriers and rates from that state mean little there."], "notes_on_the_results": {"doubts": ["CoCp(CO)2* moves an atom of the slab or the layer by 1.59 Å, so it doesn't simply lie on the face as that was cut.", "The top moves an atom of the slab or the layer by 1.73 Å, so it doesn't simply lie on the face as that was cut."]}, "run_times": ["a search for a fragment's layers with the learned potential PET-MAD (160 atoms): 7,965 s on 16 vCPUs (AMD EPYC).", "anneals by molecular dynamics, and relaxations with a learned potential, and not DFT (150 atoms): 121 s on one shared H100.", "relaxations with a learned potential, and not DFT (150 atoms): 2 s on one shared H100.", "rev-vdW-DF2 relaxation of a slab in our DFT code, 5 runs (150 atoms): 144 to 285 s each on 16 vCPUs (AMD EPYC).", "rev-vdW-DF2 single point on a slab in our DFT code, with a search for lower electronic states, 4 runs (150 to 165 atoms): 63 to 1,088 s each on 16 vCPUs (AMD EPYC, Intel Xeon).", "a search for a fragment's poses with the learned potential PET-MAD (165 atoms): 2,559 s on 16 vCPUs (Intel Xeon).", "a search for a step's saddles with the learned potential PET-MAD, 2 runs (165 atoms): 3,078 to 4,131 s each on 16 vCPUs (AMD EPYC, Intel Xeon).", "rev-vdW-DF2 search for a saddle and its ends in our DFT code, with the learned potential PET-MAD choosing the steps (165 atoms): 1,252 s on 16 vCPUs (Intel Xeon).", "r²SCAN+rVV10 single point on a slab in our DFT code, with a search for lower electronic states, 2 runs (150 to 165 atoms): 337 to 338 s each on 16 vCPUs (AMD EPYC).", "optB88-vdW single point on a slab in our DFT code, with a search for lower electronic states, 2 runs (150 to 165 atoms): 79 to 138 s each on 16 vCPUs (AMD EPYC, Intel Xeon).", "RPBE single point on a slab in our DFT code, with a search for lower electronic states, 2 runs (150 to 165 atoms): 70 to 325 s each on 16 vCPUs (AMD EPYC, Intel Xeon).", "rev-vdW-DF2 force constants of an adsorbate by finite differences in our DFT code, 3 runs (165 atoms): 1,308 to 1,558 s each on 16 vCPUs (AMD EPYC, Intel Xeon)."]}